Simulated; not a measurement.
{"formula": "Tl2ReBr4Cl2", "space_group": "C2/m", "property": "orbital make-up of the electronic states", "method": {"name": "r²SCAN+rVV10, with Löwdin's projections of the states", "program": "our DFT code", "known_error": "In our tests on 61 crystals, our DFT code and VASP agreed within 0.05 eV on a centre and 1 point on a share nine times in ten, but another choice of orbitals often changes a share by 10 to 60% of itself, and typically moves a centre by 0.1 eV, or by 0.3 for an early metal's d and 0.7 for a metal's p."}, "notes": ["Our DFT code projects the states on free atoms' orbitals, made orthogonal by Löwdin's method, and our own script averages over energy, so counts and shares are approximate.", "A shell's centre is the mean energy of the middle 80% of its filled states, over all its element's atoms, and its marks are the means around their 10% and 90% points. Its count includes its share of the bonds, so a formally empty shell has one too.", "The shares of the highest filled and the lowest empty state are means over any states that are degenerate with them. Those within 0.3 eV can differ, since a flatter band nearby can outweigh that state.", "The rest of the states lies in shells that aren't named, such as most elements' outer s, or in no orbital, as between the atoms. Most metals' empty p shells aren't projected on, so their neighbours' counts and shares take in part of that weight.", "These states are calculated without spin–orbit coupling, which would split Br 4p, Re 5d and Tl 6p.", "The remaining notes are on the crystal's structure and ground state.", "Without a U, the gap in r²SCAN+rVV10 of a compound with moments on an open d shell can be several times too narrow.", "With spin–orbit coupling a gap in r²SCAN+rVV10 is usually too narrow, so it needn't be nearer the real one than the gap without.", "The magnetic orders were compared without spin–orbit coupling, which is strong on Re, and can change which is lowest.", "r²SCAN+rVV10 can choose the wrong magnetic order, or give one to a crystal that really has none."], "structure": {"cell": {"a": 12.024, "b": 7.243, "c": 7.376, "beta": 127.24}, "sites": [["Tl", "4i", 0.2488, 0, 0.7277], ["Re", "2a", 0, 0, 0], ["Br", "8j", 0.0227, 0.2444, 0.7822], ["Cl", "4i", 0.2436, 0, 0.2805]], "relaxed_in": "r²SCAN+rVV10", "starting_structure": "a calculated one from the Alexandria database"}, "values": {"filled_shells": {"Tl 6s": {"electrons_per_atom": 2.0, "centre_eV": -3.85, "lower_mark_eV": -5.3, "upper_mark_eV": -1.3}, "Tl 6p": {"electrons_per_atom": 0.8, "centre_eV": null, "lower_mark_eV": null, "upper_mark_eV": -1.1}, "Re 5d": {"electrons_per_atom": 5.1, "centre_eV": -2.9, "lower_mark_eV": -4.8, "upper_mark_eV": -0.2}, "Br 4p": {"electrons_per_atom": 5.3, "centre_eV": -2.42, "lower_mark_eV": -4.6, "upper_mark_eV": -1.0}, "Cl 3p": {"electrons_per_atom": 5.4, "centre_eV": -2.9, "lower_mark_eV": -5.0, "upper_mark_eV": -1.2}}, "shares_within_0.3_eV_of_the_valence_band_top_percent": {"Re 5d": 49, "Br 4p": 27, "Cl 3p": 17, "Tl 6p": 3, "Tl 6s": 3, "the rest": 1}, "shares_within_0.3_eV_of_the_conduction_band_bottom_percent": {"Re 5d": 76, "Br 4p": 15, "Tl 6p": 6, "Tl 6s": 1, "the rest": 2}, "shares_of_the_highest_filled_state_percent": {"Re 5d": 45, "Br 4p": 31, "Cl 3p": 17, "Tl 6s": 5, "the rest": 1}, "shares_of_the_lowest_empty_state_percent": {"Re 5d": 78, "Br 4p": 10, "Tl 6p": 8, "Tl 6s": 1, "the rest": 3}}, "ground_state": {"method": "r²SCAN+rVV10", "program": "our DFT code", "energy_above_hull_meV_per_atom": 0, "magnetic_order": "antiferromagnetic"}, "notes_on_the_results": {"notes": ["Part of Tl 6p lies far down, among the s bands, which pull its lower mark down to −15.1 eV, and can pull its centre too, which comes out at −5.29 eV, so neither is given as a value.", "Energies are from the valence-band top, and states are counted down to −12 eV, or −17 for Tl 6s, Tl 6p, Br 4p and Cl 3p. A shell may have gaps between its marks, so its centre is a mean and needn't be a level. Weight in a distant band can pull a mark far out, and the centre too."]}, "run_times": {"this_property": ["Our DFT code, r²SCAN+rVV10 single point with density of states (18 atoms, 48 k-points, 384-point k-mesh for the density of states, spin-polarised): 35 s on 16 vCPUs (AMD EPYC)."]}}